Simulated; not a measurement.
{"formula": "Rb3Ce3ZrSe8", "space_group": "R-3m", "property": "refractive index and optical absorption", "method": {"name": "r²SCAN+rVV10 by independent particles, moved to HSE06's gap, without excitons, local fields, phonons or spin–orbit coupling", "program": "dft", "known_error": "We have no test on magnets, and in our tests on 54 other crystals with direct gaps over 1.2 eV, it missed the refractive index measured below the gap by 3% on average."}, "notes": ["Spin–orbit coupling, which is left out, splits a partly filled f shell, and may change the gap and this spectrum markedly.", "The onsets share the error of HSE06's gap. We have no test on such magnets, and in our tests on 44 magnetic insulators of 3d metals HSE06 missed the measured gap by 0.7 eV on average.", "The remaining notes are on the crystal's structure and ground state.", "r²SCAN leaves the 4f electron of trivalent Ce at the Fermi level, which can make an insulator a metal. A partly filled 4f shell has several states in r²SCAN, and a calculation can end in one that is up to 0.1 eV per atom above the lowest.", "Beside the open 4f shell of trivalent Ce, Eu or Yb, the gap in r²SCAN+rVV10 usually opens at the 4f levels, and was 4 to 8 times too narrow in our tests on five oxides.", "r²SCAN+rVV10 can choose the wrong magnetic order, or give one to a crystal that really has none."], "caution": "Some of these results are doubtful; see the notes after them.", "structure": {"cell": {"a": 8.526, "c": 24.064}, "sites": [["Rb", "9d", 0.5, 0, 0.5], ["Ce", "9e", 0.5, 0, 0], ["Zr", "3a", 0, 0, 0], ["Se", "6c", 0, 0, 0.2652], ["Se", "18h", 0.1538, 0.8462, 0.0636]], "relaxed_in": "r²SCAN+rVV10", "starting_structure": "a calculated one from the Alexandria database"}, "values": {"refractive_index_at_long_wavelengths": 2.13, "electronic_permittivity": 4.53, "refractive_index_at_589_nm": 2.22, "refractive_index_at_589_nm_by_polarisation": {"across c": 2.29, "along c": 2.09}, "birefringence_at_long_wavelengths": 0.153, "birefringence_at_589_nm": 0.195, "abbe_number": null, "onset_of_direct_absorption_at_1_per_μm_eV": 2.72, "onset_above_band_gap_eV": 0.3, "onset_of_direct_absorption_at_10_per_μm_eV": 4.41, "direct_absorption_at_589_nm_per_μm": 0, "efficiency_of_an_ideal_solar_cell_0.5_μm_thick_by_direct_absorption_percent": 7.9}, "ground_state": {"method": "r²SCAN+rVV10", "program": "dft", "energy_above_hull_meV_per_atom": 19, "magnetic_order": "ferromagnetic", "kind_of_order_is_decided_in_this_method": false}, "notes_on_the_results": {"notes": ["Every transition is moved up by 1.91 eV, which makes the least direct gap 2.45 eV, as in HSE06. The band gap in HSE06 is 2.42 eV, and without a phonon or the flip of a spin nothing is absorbed between the two.", "The transition across r²SCAN+rVV10's least direct gap, at Γ, is weak: its Kane energy 2|p|²/m is 0.02 eV, as a mean over polarisations (0.03 across c and 0.00 along c). That is summed over the 2 transitions within about 0.03 eV of the lowest. The first transition at that point whose mean Kane energy is 1 eV or more lies 1.80 eV higher.", "Some polarisation reaches 1 per μm at 2.55 eV, but from 3.27 to 4.05 eV none does, and only at 4.22 eV do they all. By axis, it is first reached at 2.55 eV across c and 4.22 eV along c. In between, the strongest absorption falls back to 0.25 per μm, at 3.38 eV.", "Up to 9 eV, the mean ε₂, smoothed by 0.1 eV, has peaks of 0.37 at 2.8 eV, 5.8 at 4.7 eV, 5.6 at 5.5 eV and 6.8 at 8.1 eV.", "The mean index rises by 0.0976 from 656 to 486 nm, for an Abbe number of 12.5, which doesn't count, since the crystal absorbs at or near those wavelengths.", "Sunlight (AM1.5G) offers 7.2 mA/cm² above the band gap of 2.42 eV, of which a film 500 nm thick on a mirror, with no reflection at its front, absorbs 4.1. With only the radiative loss of a perfect absorber with that gap, a film's efficiency would be 7.9%. That is as uncertain as the absorption near the edge.", "The shift exceeds the gap that it corrects, so the strength of the absorption near the edge is uncertain. Where that absorption is strong, the index is uncertain too, even at long wavelengths. In a magnet one shift for all transitions is crude, and those within an ion's own shell, which colour many such crystals, are missing. r²SCAN+rVV10 misplaces the f levels of Ce, so the transitions from or to them are unreliable.", "A weaker band lies below the main absorption, and the onset at 1 per μm may be either's.", "The remaining notes are on the crystal's structure and ground state.", "The magnetic order is undecided, since the states that were compared may fill their orbitals differently."]}, "run_times": {"this_property": ["HSE06 single point with band energies (15 atoms, 16 k-points, bands at 2 k-points, spin-polarised): 4.9 min on 16 vCPUs (Intel Xeon).", "r²SCAN+rVV10 single point with independent-particle optics, 2 runs (15 atoms, 98 k-points, spin-polarised): 9.5 min (1 k-point for the optics, 66 empty bands) and 26 min (128 empty bands, k·p interpolation between the k-points) on 16 vCPUs (Intel Xeon).", "Together these used 11 vCPU-hours."]}}